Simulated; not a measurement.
{"step": "RuF5* + Al* → RuF4* + AlF*", "covered_by": "Al*, 16 in the cell, or 14.9 a nm²", "face": "RuAl(100)", "about": "Part of a network of reactions for the thermal atomic layer deposition of RuAl on itself. The slab was cut from the crystal at rev-vdW-DF2's lattice (a = 2.993 Å), and is 8.8 Å thick, with its lowest 57% of atoms held and Al outermost. In rev-vdW-DF2 it had the lowest surface energy of 8 endings of 5 low-index faces that aren't polar, each in its smallest cell, at chemical potentials midway between those of the film's equilibria with its two neighbouring solids. In rev-vdW-DF2's tests of this slab with Cl, CO and an adatom, a finer k-mesh than the energies' moved an energy of adsorption by up to 0.02 eV (0.9%), a wider cell (where the site was the same) by 0.02 eV (0.9%), and more held layers by 0.02 eV (1.2%), where the percentages are of those energies' mean size.", "method": "Plane-wave PAW DFT in our DFT code. rev-vdW-DF2 made the structures and vibrations, from starts that learned potentials proposed, and r²SCAN+rVV10, optB88-vdW and RPBE are single points on those structures. optB88-vdW is close kin to rev-vdW-DF2, so their agreement shows little. RPBE has no dispersion, so it binds large fragments too weakly, to the slab and to each other. A star marks what is adsorbed. Energies are electronic, with no zero-point energy unless they say so. PET-MAD ran with D3 dispersion. The slab is Al48Ru36, with its lowest 48 atoms held, in a cell of 1.07 nm² by 27.5 Å, with a dipole correction. Its k-mesh is 2×2 shifted for structures and 3×3 for energies, which are extrapolated from a Gaussian smearing of 0.2 eV. Each energy had a search for lower electronic states. rev-vdW-DF2's also tested for a magnet, and the other methods have spin only where it found one. In a bond or a structure the slab's atoms are marked (s) and the layer's (l), and z is from the slab's highest atom under the layer alone. Atoms count as bonded within 1.22 times the sum of their covalent radii plus 0.1 Å, and hollows of different stacking aren't told apart. Wavenumbers are with the slab held still, so by the reduced mass the stretch of a bond to one of its atoms is too low, by up to about half where that atom is much the lighter. The layer is held still too, so the stretch of a heavy atom's bond to one of its light atoms can be several times too low. The layer serves as the surface. Its atoms stay near their places in the lowest arrangement found in which all touch the slab, and none of the slab's moves by over about 1.8 Å. Each energy is taken against that layer alone. Whatever the equation names is added to the whole layer. Whether such a layer would form, or last at a process's temperature, isn't tested here. Each reactant and product is at its lowest found, in a cell of its own with the whole layer.", "the_layer_alone_in_rev-vdW-DF2": {"copies_by_their_bonds": {"Al to 4 Al and 1 Ru": 8, "Al to 4 Al": 4, "no bond to the slab": 4}, "contacts_of_bonding_length_between_copies": {"Al–Al": 40}}, "search": "The learned potential PET-MAD began 18 scans and 40 guesses with the bonds half made, and refined the lowest. DFT tried 2 of its lowest paths, and a lower one may exist. Moves between sites are taken to be faster than the step.", "known_errors": ["Against 15 barriers of small molecules on Ru, Rh, Ir and NiAl, derived from measurements (three are those of functionals that match molecular beams, one of them RPBE), the mean absolute error was 0.41 eV (46% of the mean size) in rev-vdW-DF2, 0.50 (55%) in r²SCAN+rVV10, 0.35 (39%) in optB88-vdW and 0.16 (18%) in RPBE. On average rev-vdW-DF2 put the 7 from the gas 0.56 eV (77%) too low, the 5 splittings on the surface 0.29 eV (31%) too low and the 3 recombinations 0.28 eV (22%) too high. In rev-vdW-DF2, 29 differences between them of over 0.2 eV (0.87 on average) were 58% off, and 86% had the right sign. So rev-vdW-DF2 missed our pass mark (0.2 eV and 25%, with differences under 50% off and 85% right in sign). RPBE met it. Trends between faces are barely tested. No measured case had a halogen, a precursor or a large ligand, or was on Mo or a silicide.", "In all 26 whole reactions that were checked against tabulated enthalpies (of metal halides, carbonyls and RuO₄), all four methods put the way from the gaseous precursor to the film too far uphill, by a mean 1.6 to 1.9 eV a molecule (47% to 57% of the mean size). Their spread doesn't show this error, and how it's shared among the steps is unknown.", "That check is of clean faces. Among spectators only two values were checked, water's binding among O on Ru and CO's barrier to burning among O on Rh (with 0.44 of a layer, against the measured 0.5), and the mean absolute error was 0.18 eV (20% of the mean size) in rev-vdW-DF2, 0.33 (37%) in r²SCAN+rVV10, 0.18 (21%) in optB88-vdW and 0.27 (30%) in RPBE. These are too few for a pass.", "A lower arrangement may exist. A fragment that is no step's reactant has seldom had such a start.", "Of 161 random states and tops on covered faces, a search twice as long from another seed found one lower by over 0.1 eV for 29 (18%), by 1.12 eV at most, and only a higher one for 25. It found one for 1 of the 2 that had none.", "In 14 random cases with no spin in the narrower cells, VASP's r²SCAN+rVV10 gave the saddles' heights over their two ends within 0.008 eV of this program's on average (1.0% of their mean size), and 0.04 eV at worst."], "outcome": "The top is a saddle that was converged on DFT's forces, with a negative curvature along its mode. DFT relaxations from its two sides gave the structures before and after it. Those could stop at 0.05 eV/Å, so either may be a shelf and no true minimum.", "top_above_the_reactants_eV": {"covered": {"rev-vdW-DF2": 0.4, "r²SCAN+rVV10": 0.65, "optB88-vdW": 0.37, "RPBE": 0.39, "range": "0.28 eV, 62% of their mean size (0.28 eV without RPBE)"}, "clean": {"rev-vdW-DF2": 0.32, "r²SCAN+rVV10": 0.42, "optB88-vdW": 0.28, "RPBE": 0.49}}, "rise_of_the_top_from_the_clean_face_eV": {"rev-vdW-DF2": 0.75, "r²SCAN+rVV10": 0.29, "optB88-vdW": 0.83, "RPBE": 0.82, "range": "0.54 eV, 80% of their mean size (0.54 eV without RPBE)", "signs": "agree"}, "rates": {"about": "By transition-state theory, at kT/h over the highest in free energy of the top and the two sides, with no tunnelling, diffusion or count of equivalent paths. Where two fragments meet, a constant is per site, and is to be multiplied by both coverages. The adsorbate's atoms vibrate harmonically on a rigid slab, with imaginary modes and those under 50 cm⁻¹ raised to that, which understates the entropy of what is loosely bound. They leave out the layer's own vibrations and the entropy of its arrangements. The products apart have no energy here, so no rise to them is counted.", "°C": [200, 300, 400], "forward": {"rev-vdW-DF2_zero_point_change_to_the_top_eV": -0.04, "rev-vdW-DF2_prefactor_over_the_top_at_300_°C_per_s": "2.2e+13", "log10_rate_constant_per_s": {"rev-vdW-DF2": [9.5, 10.2, 10.7], "r²SCAN+rVV10": [6.7, 7.9, 8.8], "optB88-vdW": [9.8, 10.5, 10.9], "RPBE": [9.5, 10.2, 10.7], "range": [3.1, 2.6, 2.1], "range_without_RPBE": [3.1, 2.6, 2.1]}}}, "in_rev-vdW-DF2": {"apart": {"RuF5*": "Ru to 3 Al; F to 1 Al (×4)", "Al*": "Al to 5 Al"}, "along_the_path": {"before": {"eV_against_the_top_on_the_structures_mesh": -0.05, "parting_Ru1–F6_Å": 2.1, "forming_F6–Al7_Å": 3.01, "bonded": "Ru to 4 Al; F to 1 Al (×4); Al to 5 Al"}, "top": {"eV_against_the_top_on_the_structures_mesh": 0.0, "parting_Ru1–F6_Å": 2.19, "forming_F6–Al7_Å": 2.96, "bonded": "Ru to 3 Al; F to 1 Al (×4); Al to 5 Al"}, "after": {"eV_against_the_top_on_the_structures_mesh": -1.63, "parting_Ru1–F6_Å": 4.55, "forming_F6–Al7_Å": 1.79, "bonded": "Ru to 4 Al; F to 1 Al (×4); Al to 5 Al"}}, "at_the_top": {"bonds_to_the_slab_Å": {"Ru1–Al(l)": [2.47, 2.59, 2.66], "F3–Al(l)": [1.74], "F4–Al(l)": [1.76], "F5–Al(l)": [1.74], "F6–Al(l)": [1.78], "Al7–Al(l)": [2.72, 2.73, 2.79, 2.79, 2.85]}, "own_bonds_Å": {"Ru1–F2": 1.91, "Ru1–F3": 2.28, "Ru1–F4": 2.17, "Ru1–F5": 2.22, "Ru1–F6": 2.19}, "bader_charge_e": -3.61, "bader_charges_e": {"Ru1": 0.05, "F2": -0.56, "F3": -0.81, "F4": -0.8, "F5": -0.83, "F6": -0.85, "Al7": 0.19}, "work_function_eV": {"the_layer_alone": 4.3, "with_it": 5.72}, "moment_of_the_cell_μB": 0.38, "wavenumbers_cm-1": "225i 69 84 88 120 141 149 153 161 167 179 183 192 200 269 291 424 478 500 508 575", "structure_Å": "Ru1 0.00 0.00 4.19; F2 0.53 -0.10 6.02; F3 -2.10 0.55 4.88; F4 -0.23 -2.16 4.32; F5 0.16 2.18 4.59; F6 2.02 -0.70 3.76; Al7 4.97 -0.50 3.54; Al(l) 0.25 0.67 1.70; Al(l) -2.22 0.35 3.16; Al(l) -0.91 -2.01 2.70; Al(l) -0.24 2.97 3.09; Al(l) 2.56 -0.94 2.07; Al(l) 6.64 0.00 1.45; Al(l) 4.94 -2.51 1.60; Al(l) 4.36 1.58 1.91; Al(l) 7.17 -2.16 3.05"}}, "notes": ["The equation's Al* is a further atom on the whole layer, which is often bound more weakly than the layer's own, and its coverage isn't the layer's. Handing the same piece to the layer's own atoms is another step, the plain splitting.", "Past the top further bonds part, to give RuF3* + AlF2*, so the path doesn't end at the equation's products."], "doubts": ["Some of these results are doubtful; see the notes after them."], "notes_on_the_results": {"doubts": ["RuF5* moves an atom of the slab or the layer by 1.05 Å, so it doesn't simply lie on the face as that was cut.", "On PET-MAD 40 of 112 starts of RuF5* broke up, so it may split as it lands. Its state is only the lowest that stayed whole.", "On PET-MAD 50 of 112 starts of RuF5* on the clean face broke up, so it may split as it lands. Its state is only the lowest that stayed whole.", "The top moves an atom of the slab or the layer by 1.06 Å, so it doesn't simply lie on the face as that was cut.", "The layer itself may not last. In rev-vdW-DF2 a structure of it in which a copy rose out of contact with the slab lay 0.46 eV lower, and was set aside.", "On the clean face, past the top the new bond has formed, but the products are still joined. DFT didn't follow the rest of the way, so the barrier may be too low."]}, "run_times": ["a search for a fragment's layers with the learned potential PET-MAD (108 atoms): 731 s on 16 vCPUs (AMD EPYC).", "anneals by molecular dynamics, and relaxations with a learned potential, and not DFT (100 atoms): 118 s on one shared H100.", "relaxations with a learned potential, and not DFT (100 atoms): 1 s on one shared H100.", "rev-vdW-DF2 relaxation of a slab in our DFT code, 5 runs (100 atoms): 37 to 82 s each on 16 vCPUs (AMD EPYC).", "rev-vdW-DF2 single point on a slab in our DFT code, with a search for lower electronic states, 3 runs (100 atoms): 85 to 340 s each on 16 vCPUs (AMD EPYC, Intel Xeon).", "a search for a fragment's poses with the learned potential PET-MAD (106 atoms): 1,980 s on 16 vCPUs (Intel Xeon).", "a search for a step's saddles with the learned potential PET-MAD (107 atoms): 936 s on 16 vCPUs (Intel Xeon).", "rev-vdW-DF2 search for a saddle and its ends in our DFT code, with the learned potential PET-MAD choosing the steps (107 atoms): 3,426 s on 16 vCPUs (AMD EPYC).", "r²SCAN+rVV10 single point on a slab in our DFT code, with a search for lower electronic states (100 atoms): 182 s on 16 vCPUs (Intel Xeon).", "optB88-vdW single point on a slab in our DFT code, with a search for lower electronic states (100 atoms): 37 s on 16 vCPUs (AMD EPYC).", "RPBE single point on a slab in our DFT code, with a search for lower electronic states (100 atoms): 67 s on 16 vCPUs (Intel Xeon).", "rev-vdW-DF2 single point on a slab in our DFT code, with a search for lower electronic states (107 atoms): 156 s on 32 vCPUs (AMD EPYC).", "r²SCAN+rVV10 single point on a slab in our DFT code, with a search for lower electronic states (107 atoms): 866 s on 32 vCPUs (Intel Xeon).", "optB88-vdW single point on a slab in our DFT code, with a search for lower electronic states (107 atoms): 330 s on 32 vCPUs (Intel Xeon).", "RPBE single point on a slab in our DFT code, with a search for lower electronic states (107 atoms): 121 s on 32 vCPUs (AMD EPYC).", "rev-vdW-DF2 force constants of an adsorbate by finite differences in our DFT code, 2 runs (107 atoms): 449 to 846 s each on 16 vCPUs (AMD EPYC, Intel Xeon)."]}